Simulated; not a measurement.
{"film": "amorphous In–Ga–Zn oxide (In:Ga:Zn = 3:2:1)", "defect": "an oxygen vacancy", "method": "Plane-wave PAW DFT in VASP 6.6.1, with the potentials In_d, Ga_d_GW, Zn, O and H, at 450 eV, in a periodic amorphous cell of about 72 metal atoms, made self-consistent at the one k-point (¼, ¼, ¼). Each run begins with a rough one in PBEsol, which in a charged cell gives a BRMIX warning, as it starts from neutral atoms. Every run is a single point at a structure that r²SCAN relaxed in our DFT code, in a cell that a learned potential had quenched. A defect's structure is a minimum from a search about one site. It needn't be the lowest there, nor its charge the stable one. The cell has one defect for about 100 O, and a uniform background cancels any charge. Its O are matched to the perfect film's by the least movement, which also names any vacant site, and a distance from the defect is from the nearest of that site and its H. The O K edge is the absorption of X-rays by one O's 1s electron, in the dipole approximation, as the mean of three polarisations. The cell is made self-consistent, without spin, with a whole 1s electron or half of one taken from that O and from the cell, in the meta-GGA r²SCAN or LAK. With that density held, the empty levels are found at four special k-points. A line's energy is its level, plus the cost in total energy of the whole hole in the same functional, plus one constant for each method, which puts crystalline ZnO's highest peak at 537.6 eV, the median of seven published spectra, which span 1.1 eV. Lines are Gaussians, 1 eV wide at half height, and there are no vibrations or excitations of a second electron. Everything is for 528 to 548 eV. The edge is where the cross-section first reaches 0.25 Mb, the mean energy is weighted by it, and a peak is a maximum that stands out by 3% of the highest. An initial-state shift is the depth of r²SCAN's 1s level with no hole, less the mean in the perfect cell. For that, the levels of the half of the atoms that lie furthest from the defect are aligned with the perfect cell's. The O is the hydroxyl's, or at a vacancy the one within 4 Å whose level the vacancy changes most, up or down. It's compared with the O at the same site of the perfect film. A film's spectrum would be the mean over all its O. In, Ga and Zn count as bonded to O within 2.65, 2.35 and 2.5 Å, and to H within 2.45, 2.2 and 2.25, and H to O within 1.3.", "film's_making": "The film is modelled by 8 cubic, periodic and stoichiometric cells of 174 atoms, with no surface and no hydrogen of their own. A learned potential cooled each from a melt, at 10 K/ps from 1,900 to 700 K, at no pressure. r²SCAN relaxed the cells to zero pressure, though a cube keeps a shear stress of about 1 GPa, and aged them: it put a vacancy (neutral, and +2) or a proton at each O, or a hydride beside each metal atom, relaxed, undid that and relaxed again, and kept any form that was over 0.04 eV lower with no O–O or metal–metal bond. A wider search can still find lower ones. A sputtered or ALD film isn't made so, and its structure may differ.", "known_errors": "At three sites in r²SCAN with a whole hole, a 3×3×3 mesh in place of the four k-points changed the cross-section by 1% on average, and moved the edge and peaks by at most 0.1 eV, though a faint peak can come or go. No larger cell was tried, and no second code has repeated a spectrum.", "lab_check": "Six measured peaks of crystalline β-Ga₂O₃, In₂O₃ and Mg(OH)₂ were compared with our nearest ones. On the scale that we had fixed beforehand, from the highest peaks of ZnO and MgO, r²SCAN's with a whole hole were 1.0 eV off on average, or 30% of the peaks' spacing, which misses our bar of 15%. That matched different peaks of MgO, so after seeing the spectra we set the scale here on ZnO alone. On it the miss is 0.5 eV (15%) with a whole hole in either functional, which is no fresh test. Half a hole does as well on the oxides, but gives no separate first peak in the hydroxide. The heights weren't checked, and we found no measured spectrum of a film like these or of a defect.", "series": "O K edges: oxygen vacancies in amorphous In–Ga–Zn oxide (In:Ga:Zn = 3:2:1)", "cell": {"name": "cell 5, site 109", "atoms_with_no_defect": "In36 Ga24 Zn12 O102", "side_Å": 12.98, "film's_density_g/cm³": 6.15}, "charge": "0", "metals_about_the_vacant_site_in_the_perfect_film": "InGa2Zn", "atoms_within_4_Å_of_the_defect_or_described_below,_by_their_numbers_in_this_cell,_xyz_in_Å": "the vacant site: 0.00 0.00 0.00; Ga 39: -0.65 0.62 -1.52; In 7: -1.37 -1.13 0.39; O 146: -0.19 -0.58 2.32; Zn 61: 2.32 0.64 -0.64; O 96: 0.92 1.63 -1.69; Ga 41: -0.06 1.32 2.18; O 111: -0.60 2.38 0.84; O 94: -2.68 0.26 1.44; O 102: 2.07 -0.79 -2.30; O 106: -1.73 2.18 -1.61; O 165: -0.84 -0.43 -3.09; Ga 36: 1.17 -1.77 2.77; O 167: 2.72 2.16 0.60; O 154: 1.74 -2.80 1.38; O 151: -1.24 -3.13 1.20; O 143: 3.53 -0.54 0.37; In 15: -2.73 2.27 0.56; O 88: 1.65 1.53 2.85; In 18: 0.13 3.54 -0.90; O 123: -3.02 -2.01 -0.72; Ga 45: 0.78 -1.65 -3.46; Zn 60: 3.28 0.59 2.07; O 74: -0.12 -3.05 -2.52", "O": "atom 111", "is": "the most changed O within 4 Å", "neighbours_(and_how_many_O_each_metal_has)": "Ga at 1.80 Å (4 O), In at 2.15 Å (6 O), In at 2.22 Å (6 O)", "from_the_defect_Å": 2.6, "in_the_perfect_film": "Ga at 1.88 Å (6 O), In at 2.19 Å (6 O), In at 2.20 Å (6 O)", "moved_from_there_Å": 0.32, "initial-state_shift_in_r²SCAN_eV": 0.42, "of_which_the_change_from_the_perfect_film_eV": 0.53, "absorption_in_the_perfect_film": {"cross-section_in_Mb_at_every_0.5_eV_from_528_eV": {"r²SCAN, whole hole": "0.00 0.00 0.00 0.00 0.00 0.02 0.07 0.18 0.39 0.63 0.85 1.04 1.01 0.69 0.50 0.64 0.85 0.94 0.89 0.79 0.73 0.66 0.55 0.53 0.54 0.55 0.54 0.50 0.42 0.32 0.27 0.29 0.30 0.30 0.31 0.33 0.34 0.34 0.36 0.39 0.41", "r²SCAN, half a hole": "0.00 0.00 0.00 0.00 0.02 0.05 0.13 0.25 0.41 0.59 0.78 0.91 0.95 0.78 0.67 0.78 0.97 1.08 1.04 0.97 0.95 0.81 0.72 0.68 0.69 0.72 0.68 0.65 0.52 0.38 0.37 0.37 0.36 0.37 0.38 0.38 0.37 0.38 0.41 0.45 0.47", "LAK, whole hole": "0.00 0.00 0.00 0.00 0.00 0.02 0.07 0.18 0.37 0.60 0.82 1.01 1.00 0.70 0.52 0.64 0.84 0.91 0.84 0.74 0.70 0.64 0.53 0.51 0.51 0.52 0.52 0.49 0.43 0.33 0.27 0.28 0.29 0.29 0.31 0.32 0.33 0.34 0.36 0.38 0.41"}, "peaks_in_eV_(and_Mb)": {"r²SCAN, whole hole": "533.7 (1.07), 536.5 (0.94)", "r²SCAN, half a hole": "533.8 (0.95), 536.6 (1.08), 540.4 (0.72)", "LAK, whole hole": "533.7 (1.05), 536.5 (0.91)"}, "edge_eV": {"r²SCAN, whole hole": 531.68, "r²SCAN, half a hole": 531.49, "LAK, whole hole": 531.69}, "mean_energy_eV": {"r²SCAN, whole hole": 538.34, "r²SCAN, half a hole": 538.55, "LAK, whole hole": 538.35}}, "absorption_with_the_defect": {"cross-section_in_Mb_at_every_0.5_eV_from_528_eV": {"r²SCAN, whole hole": "0.00 0.00 0.00 0.00 0.00 0.00 0.03 0.14 0.37 0.66 0.91 1.06 1.11 0.85 0.65 0.69 0.81 0.94 0.90 0.74 0.56 0.45 0.42 0.40 0.39 0.36 0.36 0.38 0.36 0.37 0.37 0.35 0.36 0.39 0.41 0.38 0.35 0.38 0.43 0.43 0.41", "r²SCAN, half a hole": "0.00 0.00 0.00 0.00 0.00 0.02 0.07 0.18 0.35 0.54 0.76 1.04 1.16 0.96 0.81 0.81 0.97 1.16 1.18 1.00 0.75 0.61 0.56 0.54 0.49 0.47 0.48 0.44 0.42 0.42 0.39 0.40 0.44 0.48 0.45 0.41 0.42 0.45 0.46 0.44 0.46", "LAK, whole hole": "0.00 0.00 0.00 0.00 0.00 0.00 0.04 0.15 0.38 0.65 0.88 1.03 1.09 0.84 0.64 0.68 0.81 0.92 0.86 0.71 0.54 0.42 0.39 0.38 0.38 0.36 0.35 0.37 0.36 0.36 0.37 0.35 0.35 0.38 0.41 0.37 0.33 0.37 0.42 0.42 0.40"}, "peaks_in_eV_(and_Mb)": {"r²SCAN, whole hole": "533.8 (1.12), 536.6 (0.95), 545.0 (0.41)", "r²SCAN, half a hole": "533.9 (1.16), 536.8 (1.20), 544.6 (0.48)", "LAK, whole hole": "533.9 (1.10), 536.6 (0.92), 545.0 (0.41)"}, "edge_eV": {"r²SCAN, whole hole": 531.76, "r²SCAN, half a hole": 531.73, "LAK, whole hole": 531.74}, "mean_energy_eV": {"r²SCAN, whole hole": 538.39, "r²SCAN, half a hole": 538.55, "LAK, whole hole": 538.38}}, "change_from_the_perfect_film_eV": {"edge": {"r²SCAN, whole hole": 0.08, "r²SCAN, half a hole": 0.24, "LAK, whole hole": 0.04}, "mean energy": {"r²SCAN, whole hole": 0.05, "r²SCAN, half a hole": 0.0, "LAK, whole hole": 0.03}}, "run_times": ["r²SCAN ground state, with core levels and field gradients, in VASP, 2 runs (173 to 174 atoms): 596 to 797 s each on 16 vCPUs (AMD EPYC, Intel Xeon).", "r²SCAN single point with a core hole, and its absorption at that density, in VASP, 2 runs (173 to 174 atoms): 2,163 to 2,793 s each on 16 vCPUs (AMD EPYC, Intel Xeon).", "r²SCAN single point with half a core hole, and its absorption at that density, in VASP, 2 runs (173 to 174 atoms): 2,854 to 4,656 s each on 16 vCPUs (AMD EPYC).", "LAK single point with a core hole, and its absorption at that density, in VASP, 2 runs (173 to 174 atoms): 2,137 to 2,992 s each on 16 vCPUs (AMD EPYC).", "LAK ground state, with core levels and field gradients, in VASP, 2 runs (173 to 174 atoms): 836 to 1,084 s each on 16 vCPUs (AMD EPYC)."]}